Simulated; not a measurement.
{"formula": "BaLaCoTaO6", "space_group": "Cm", "property": "magnetic ordering temperature, exchange couplings and magnons", "method": {"name": "r²SCAN+U (U = 2.3 eV on Co) fit to collinear orders' energies, with a classical Monte Carlo", "program": "The DFT code and UppASD 6.0.2", "known_error": "On oxides and fluorides with a U it was mostly too low, and came within a quarter of the measured ordering temperature for 7 of 9 in our first test but only 1 of 11 in a second, where it gave 0.1 to 2 times the measured one, and it was far too high for a ferromagnetic iodide."}, "notes": ["The couplings are from the energies of collinear orders, with the relaxed crystal held. 18 runs were made, in cells of up to 40 atoms. The k-meshes have 16 to 36 points.", "The magnons are from linear spin-wave theory without anisotropy.", "The Curie–Weiss temperature is much rougher than an ordering temperature, and can have the wrong sign where couplings compete.", "A coupling's neighbours are the number of such pairs that an atom of its first site has, on average.", "With the same couplings, quantum spins S would have mean-field and Curie–Weiss temperatures (S + 1)/S times as large as these classical ones.", "With a U the couplings and magnons may still be too strong. Classical spins order too low, which can hide that in the temperature.", "The values leave out spin–orbit coupling.", "The remaining notes are on the crystal's structure and ground state.", "In our tests on oxides, the gap in r²SCAN with a U missed measured ones by 0.5 eV on average, and was about as often too wide as too narrow.", "r²SCAN+U can choose the wrong magnetic order, or give one to a crystal that really has none."], "values": {"neel_temperature_K": 12, "mean_field_temperature_K": 16, "curie_weiss_temperature_K": -17, "model_keeps_the_order": true, "magnon_bandwidth_meV": 2.8, "fastest_magnon_speed_km_per_s": 2.0, "mean_spins_with_what_they_induce_μB": {"Co": 3.0}, "chief_couplings": [{"pair": "Co–Co", "distance_Å": 5.72, "neighbours": 2, "spins": "parallel", "J_meV": -0.06}, {"pair": "Co–Co", "distance_Å": 5.72, "neighbours": 4, "spins": "opposed", "J_meV": -0.04}, {"pair": "Co–Co", "distance_Å": 5.75, "neighbours": 2, "spins": "opposed", "J_meV": -0.07}, {"pair": "Co–Co", "distance_Å": 8.05, "neighbours": 2, "spins": "opposed", "J_meV": -0.63}, {"pair": "Co–Co", "distance_Å": 8.11, "neighbours": 4, "spins": "opposed", "J_meV": -0.67}]}, "structure": {"cell": {"a": 9.898, "b": 5.73, "c": 5.745, "beta": 125.54}, "sites": [["Ba", "2a", 0, 0, 0], ["La", "2a", 0.497, 0, 0.513], ["Co", "2a", 0.7491, 0, 0.2506], ["Ta", "2a", 0.2483, 0, 0.7487], ["O", "2a", 0.0082, 0, 0.4622], ["O", "2a", 0.4906, 0, 0.083], ["O", "4b", 0.214, 0.2571, 0.9405], ["O", "4b", 0.2894, 0.2292, 0.5338]], "relaxed_in": "r²SCAN+U (U = 2.3 eV on Co)", "starting_structure": "a calculated one from the Alexandria database"}, "ground_state": {"method": "r²SCAN+U", "program": "dft", "energy_above_hull_meV_per_atom": 30, "magnetic_order": "antiferromagnetic"}, "notes_on_the_results": {"notes": ["They are fitted to E = −Σ J e·e over pairs of unit vectors, so a positive J favours parallel spins. There are 6 couplings, out to 8.1 Å, which take in those of longer bonds. Of the couplings, 1 is too small to tell from none, and taken as none. The fit misses the energies by 0.01 meV per spin, where those energies span 4.3 meV per spin.", "All of one atom's couplings add up to: Co +4.14 meV. In such a sum each counts as positive where it favours this order. In the model, parallel spins lie 4.2 meV per spin above this order, with the structure held.", "In the model this order is stable against every small turn, so no spiral, canting or other order lies lower."]}, "run_times": {"this_property": ["r²SCAN+U single point, 6 runs (20 atoms, spin-polarised): from 56 s (32 k-points) to 82 s (36 k-points) on 4 vCPUs (Intel Xeon), summing to 6.5 min.", "r²SCAN+U single point, 12 runs (spin-polarised): from 13 s (20 atoms, 32 k-points) to 58 s (40 atoms, 16 k-points) on 16 vCPUs, summing to 4.5 min.", "UppASD, classical Heisenberg Monte Carlo temperature scan with the model's ground state and spin waves (2 spins and 14 couplings per cell, supercells of some thousands of spins): 23 s on 16 vCPUs (Intel Xeon).", "Together these used 1.8 vCPU-hours."]}}